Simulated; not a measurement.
{"series": "A film of a polar (Pca2₁) fluorite-type crystal (111), 6 cation planes thick, at the polar bulk's lattice, between Ir(111) electrodes", "what_changes": "the film", "about": "These values are gathered from the members' own records, and the series may have further members that aren't given here. A pair of members is compared in the methods that have both. The methods disagree on it if two put it in opposite orders, each by more than any stated margin, and it's otherwise too close to tell if one is within that margin. Signs are counted likewise. A percentage is null where the mean size is within the margin. Agreement between methods doesn't show that they're right.", "quantities": [{"quantity": "the electron barrier at the top electrode, with the polarisation pointing towards it, with HSE06's band edges, in eV", "methods_and_checks": ["Each is a shorted, periodic stack at 0 K, relaxed in r²SCAN+rVV10 in VASP from one domain, with interfaces that the learned potential PET-MAD proposed. The other methods are single points on that structure. The electrodes are strained onto the film, by amounts and in cells that can differ between members. An alloy is one ordered arrangement. A stack with an electrode of pure Fe, Co or Ni has collinear spin, and any other has no spin, even if it's magnetic. A barrier is the distance from the Fermi level to the film's band edge, extrapolated to its outermost cations along the straight line of the electrostatic potential at its middle's atoms, whose slope is the field. In a polar (001) fluorite that line is fitted with a tail from each face, which falls to 31% a plane, so its field is the one that the middle would have without the faces' distortions. The values with HSE06's edges are r²SCAN+rVV10's, moved by HSE06's shift of the edge in the film's bulk, so for one bulk their changes are r²SCAN+rVV10's own. These ideal interfaces miss our marks against measured ones, which are rough, oxidised and full of defects. Our 52 barriers with HSE06's edges are a mean of 0.6 eV (28%) off, counting three that we couldn't calculate as wholly wrong, and their changes between electrodes 0.47 eV (94%), with 71% of signs right. In GaN the Fermi level always came out too near the valence band, by up to 1.2 eV. In our own tests, HSE06 in the whole stack differed from its edges alone by a mean of 0.15 eV, and by up to 0.7 (25%). An electrode twice as thick moved two stacks' barriers by up to 0.07 eV (3%), and Quantum ESPRESSO matched VASP's PBEsol barriers to a mean of 0.01 eV (under 1%). Faces of nearly the same energy can have very different barriers, and the search can miss a lower one. Between HfO₂, Hf₀.₅Zr₀.₅O₂ and ZrO₂ on one electrode, beyond the usual shift between those films, 30% of the barriers differed by over 0.25 eV (14% of their mean), and the worst by 2.5 eV, which can reverse the change on switching. So such a difference may come from the face that was found, and not from the film or electrode."], "members": [{"member": "HfO₂", "note": "Its cell has 45 Å², with an electrode strained by up to 1%.", "HSE06's edges on r²SCAN+rVV10's line-up": 3.01}, {"member": "Hf₀.₅Zr₀.₅O₂", "note": "Its cell has 45 Å², with an electrode strained by up to 2%.", "HSE06's edges on r²SCAN+rVV10's line-up": 2.7}, {"member": "ZrO₂", "note": "Its cell has 46 Å², with an electrode strained by up to 2%.", "HSE06's edges on r²SCAN+rVV10's line-up": 2.5}]}, {"quantity": "the electron barrier at the top electrode, with the polarisation pointing towards it, in eV", "methods_and_checks": ["Each is a shorted, periodic stack at 0 K, relaxed in r²SCAN+rVV10 in VASP from one domain, with interfaces that the learned potential PET-MAD proposed. The other methods are single points on that structure. The electrodes are strained onto the film, by amounts and in cells that can differ between members. An alloy is one ordered arrangement. A stack with an electrode of pure Fe, Co or Ni has collinear spin, and any other has no spin, even if it's magnetic. A barrier is the distance from the Fermi level to the film's band edge, extrapolated to its outermost cations along the straight line of the electrostatic potential at its middle's atoms, whose slope is the field. In a polar (001) fluorite that line is fitted with a tail from each face, which falls to 31% a plane, so its field is the one that the middle would have without the faces' distortions. These ideal interfaces miss our marks against measured ones, which are rough, oxidised and full of defects. Our 52 barriers with HSE06's edges are a mean of 0.6 eV (28%) off, counting three that we couldn't calculate as wholly wrong, and their changes between electrodes 0.47 eV (94%), with 71% of signs right. In GaN the Fermi level always came out too near the valence band, by up to 1.2 eV. In our own tests, HSE06 in the whole stack differed from its edges alone by a mean of 0.15 eV, and by up to 0.7 (25%). An electrode twice as thick moved two stacks' barriers by up to 0.07 eV (3%), and Quantum ESPRESSO matched VASP's PBEsol barriers to a mean of 0.01 eV (under 1%). Faces of nearly the same energy can have very different barriers, and the search can miss a lower one. Between HfO₂, Hf₀.₅Zr₀.₅O₂ and ZrO₂ on one electrode, beyond the usual shift between those films, 30% of the barriers differed by over 0.25 eV (14% of their mean), and the worst by 2.5 eV, which can reverse the change on switching. So such a difference may come from the face that was found, and not from the film or electrode."], "members": [{"member": "HfO₂", "note": "Its cell has 45 Å², with an electrode strained by up to 1%.", "r²SCAN+rVV10": 2.59, "PBEsol": 2.25, "LDA": 2.16, "RPBE": 2.4, "TASK": 3.16}, {"member": "Hf₀.₅Zr₀.₅O₂", "note": "Its cell has 45 Å², with an electrode strained by up to 2%.", "r²SCAN+rVV10": 2.28, "PBEsol": 1.97, "LDA": 1.91, "RPBE": 2.04, "TASK": 2.71}, {"member": "ZrO₂", "note": "Its cell has 46 Å², with an electrode strained by up to 2%.", "r²SCAN+rVV10": 2.09, "PBEsol": 1.78, "LDA": 1.73, "RPBE": 1.84, "TASK": 2.49}], "agreement": {"margin": 0.05, "all methods": {"on_each_member's_sign": {"agree": 3, "disagree": 0}, "on_each_pair's_order": {"agree": 3, "disagree": 0}}, "PBEsol against r²SCAN+rVV10": {"on_each_member's_sign": {"agree": 3, "disagree": 0}, "on_each_pair's_order": {"agree": 3, "disagree": 0}, "mean_difference": -0.32, "mean_absolute_difference_as_percent_of_the_mean_size": 13.8, "mean_absolute_difference_in_changes_between_members_as_percent_of_their_mean_size": 6.0}, "LDA against r²SCAN+rVV10": {"on_each_member's_sign": {"agree": 3, "disagree": 0}, "on_each_pair's_order": {"agree": 3, "disagree": 0}, "mean_difference": -0.387, "mean_absolute_difference_as_percent_of_the_mean_size": 16.7, "mean_absolute_difference_in_changes_between_members_as_percent_of_their_mean_size": 14.0}, "RPBE against r²SCAN+rVV10": {"on_each_member's_sign": {"agree": 3, "disagree": 0}, "on_each_pair's_order": {"agree": 3, "disagree": 0}, "mean_difference": -0.227, "mean_absolute_difference_as_percent_of_the_mean_size": 9.8, "mean_absolute_difference_in_changes_between_members_as_percent_of_their_mean_size": 12.0}, "TASK against r²SCAN+rVV10": {"on_each_member's_sign": {"agree": 3, "disagree": 0}, "on_each_pair's_order": {"agree": 3, "disagree": 0}, "mean_difference": 0.467, "mean_absolute_difference_as_percent_of_the_mean_size": 20.1, "mean_absolute_difference_in_changes_between_members_as_percent_of_their_mean_size": 34.0}}}, {"quantity": "the electron barrier at the top electrode, with the polarisation pointing away from it, with HSE06's band edges, in eV", "methods_and_checks": ["Each is a shorted, periodic stack at 0 K, relaxed in r²SCAN+rVV10 in VASP from one domain, with interfaces that the learned potential PET-MAD proposed. The other methods are single points on that structure. The electrodes are strained onto the film, by amounts and in cells that can differ between members. An alloy is one ordered arrangement. A stack with an electrode of pure Fe, Co or Ni has collinear spin, and any other has no spin, even if it's magnetic. A barrier is the distance from the Fermi level to the film's band edge, extrapolated to its outermost cations along the straight line of the electrostatic potential at its middle's atoms, whose slope is the field. In a polar (001) fluorite that line is fitted with a tail from each face, which falls to 31% a plane, so its field is the one that the middle would have without the faces' distortions. The values with HSE06's edges are r²SCAN+rVV10's, moved by HSE06's shift of the edge in the film's bulk, so for one bulk their changes are r²SCAN+rVV10's own. These ideal interfaces miss our marks against measured ones, which are rough, oxidised and full of defects. Our 52 barriers with HSE06's edges are a mean of 0.6 eV (28%) off, counting three that we couldn't calculate as wholly wrong, and their changes between electrodes 0.47 eV (94%), with 71% of signs right. In GaN the Fermi level always came out too near the valence band, by up to 1.2 eV. In our own tests, HSE06 in the whole stack differed from its edges alone by a mean of 0.15 eV, and by up to 0.7 (25%). An electrode twice as thick moved two stacks' barriers by up to 0.07 eV (3%), and Quantum ESPRESSO matched VASP's PBEsol barriers to a mean of 0.01 eV (under 1%). Faces of nearly the same energy can have very different barriers, and the search can miss a lower one. Between HfO₂, Hf₀.₅Zr₀.₅O₂ and ZrO₂ on one electrode, beyond the usual shift between those films, 30% of the barriers differed by over 0.25 eV (14% of their mean), and the worst by 2.5 eV, which can reverse the change on switching. So such a difference may come from the face that was found, and not from the film or electrode."], "members": [{"member": "HfO₂", "note": "Its cell has 45 Å², with an electrode strained by up to 1%.", "HSE06's edges on r²SCAN+rVV10's line-up": 2.87}, {"member": "Hf₀.₅Zr₀.₅O₂", "note": "Its cell has 45 Å², with an electrode strained by up to 2%.", "HSE06's edges on r²SCAN+rVV10's line-up": 2.56}, {"member": "ZrO₂", "note": "Its cell has 46 Å², with an electrode strained by up to 2%.", "HSE06's edges on r²SCAN+rVV10's line-up": 2.3}]}, {"quantity": "the electron barrier at the top electrode, with the polarisation pointing away from it, in eV", "methods_and_checks": ["Each is a shorted, periodic stack at 0 K, relaxed in r²SCAN+rVV10 in VASP from one domain, with interfaces that the learned potential PET-MAD proposed. The other methods are single points on that structure. The electrodes are strained onto the film, by amounts and in cells that can differ between members. An alloy is one ordered arrangement. A stack with an electrode of pure Fe, Co or Ni has collinear spin, and any other has no spin, even if it's magnetic. A barrier is the distance from the Fermi level to the film's band edge, extrapolated to its outermost cations along the straight line of the electrostatic potential at its middle's atoms, whose slope is the field. In a polar (001) fluorite that line is fitted with a tail from each face, which falls to 31% a plane, so its field is the one that the middle would have without the faces' distortions. These ideal interfaces miss our marks against measured ones, which are rough, oxidised and full of defects. Our 52 barriers with HSE06's edges are a mean of 0.6 eV (28%) off, counting three that we couldn't calculate as wholly wrong, and their changes between electrodes 0.47 eV (94%), with 71% of signs right. In GaN the Fermi level always came out too near the valence band, by up to 1.2 eV. In our own tests, HSE06 in the whole stack differed from its edges alone by a mean of 0.15 eV, and by up to 0.7 (25%). An electrode twice as thick moved two stacks' barriers by up to 0.07 eV (3%), and Quantum ESPRESSO matched VASP's PBEsol barriers to a mean of 0.01 eV (under 1%). Faces of nearly the same energy can have very different barriers, and the search can miss a lower one. Between HfO₂, Hf₀.₅Zr₀.₅O₂ and ZrO₂ on one electrode, beyond the usual shift between those films, 30% of the barriers differed by over 0.25 eV (14% of their mean), and the worst by 2.5 eV, which can reverse the change on switching. So such a difference may come from the face that was found, and not from the film or electrode."], "members": [{"member": "HfO₂", "note": "Its cell has 45 Å², with an electrode strained by up to 1%.", "r²SCAN+rVV10": 2.45, "PBEsol": 2.13, "LDA": 2.03, "RPBE": 2.27, "TASK": 3.02}, {"member": "Hf₀.₅Zr₀.₅O₂", "note": "Its cell has 45 Å², with an electrode strained by up to 2%.", "r²SCAN+rVV10": 2.14, "PBEsol": 1.84, "LDA": 1.78, "RPBE": 1.9, "TASK": 2.57}, {"member": "ZrO₂", "note": "Its cell has 46 Å², with an electrode strained by up to 2%.", "r²SCAN+rVV10": 1.89, "PBEsol": 1.6, "LDA": 1.55, "RPBE": 1.66, "TASK": 2.29}], "agreement": {"margin": 0.05, "all methods": {"on_each_member's_sign": {"agree": 3, "disagree": 0}, "on_each_pair's_order": {"agree": 3, "disagree": 0}}, "PBEsol against r²SCAN+rVV10": {"on_each_member's_sign": {"agree": 3, "disagree": 0}, "on_each_pair's_order": {"agree": 3, "disagree": 0}, "mean_difference": -0.303, "mean_absolute_difference_as_percent_of_the_mean_size": 14.0, "mean_absolute_difference_in_changes_between_members_as_percent_of_their_mean_size": 5.4}, "LDA against r²SCAN+rVV10": {"on_each_member's_sign": {"agree": 3, "disagree": 0}, "on_each_pair's_order": {"agree": 3, "disagree": 0}, "mean_difference": -0.373, "mean_absolute_difference_as_percent_of_the_mean_size": 17.3, "mean_absolute_difference_in_changes_between_members_as_percent_of_their_mean_size": 14.3}, "RPBE against r²SCAN+rVV10": {"on_each_member's_sign": {"agree": 3, "disagree": 0}, "on_each_pair's_order": {"agree": 3, "disagree": 0}, "mean_difference": -0.217, "mean_absolute_difference_as_percent_of_the_mean_size": 10.0, "mean_absolute_difference_in_changes_between_members_as_percent_of_their_mean_size": 10.7}, "TASK against r²SCAN+rVV10": {"on_each_member's_sign": {"agree": 3, "disagree": 0}, "on_each_pair's_order": {"agree": 3, "disagree": 0}, "mean_difference": 0.467, "mean_absolute_difference_as_percent_of_the_mean_size": 21.6, "mean_absolute_difference_in_changes_between_members_as_percent_of_their_mean_size": 30.4}}}, {"quantity": "the upward polarisation in the film's middle, as a share of the bulk's at the same strain, after relaxing from the upward state", "methods_and_checks": ["Each is a shorted, periodic stack at 0 K, relaxed in r²SCAN+rVV10 in VASP from one domain, with interfaces that the learned potential PET-MAD proposed. The other methods are single points on that structure. The electrodes are strained onto the film, by amounts and in cells that can differ between members. An alloy is one ordered arrangement. A stack with an electrode of pure Fe, Co or Ni has collinear spin, and any other has no spin, even if it's magnetic. The barriers' changes on switching also miss our mark. Eight are a mean of 0.7 eV (130%) from measured ones, which is worse than guessing no change. SrRuO₃'s screening length on BaTiO₃ is 2.1 and 3.4 times two measured ones. An electrode twice as thick moved two stacks' changes by 0.05 eV (14 and 10%). Faces of nearly the same energy can have very different barriers, and the search can miss a lower one. Between HfO₂, Hf₀.₅Zr₀.₅O₂ and ZrO₂ on one electrode, beyond the usual shift between those films, 30% of the barriers differed by over 0.25 eV (14% of their mean), and the worst by 2.5 eV, which can reverse the change on switching. So such a difference may come from the face that was found, and not from the film or electrode."], "members": [{"member": "HfO₂", "note": "Its cell has 45 Å², with an electrode strained by up to 1%.", "r²SCAN+rVV10": 1.04}, {"member": "Hf₀.₅Zr₀.₅O₂", "note": "Its cell has 45 Å², with an electrode strained by up to 2%.", "r²SCAN+rVV10": 1.06}, {"member": "ZrO₂", "note": "Its cell has 46 Å², with an electrode strained by up to 2%.", "r²SCAN+rVV10": 1.09}]}, {"quantity": "the top electrode's electron barrier with the polarisation pointing away from it, less that with it pointing towards it, in eV", "methods_and_checks": ["Each is a shorted, periodic stack at 0 K, relaxed in r²SCAN+rVV10 in VASP from one domain, with interfaces that the learned potential PET-MAD proposed. The other methods are single points on that structure. The electrodes are strained onto the film, by amounts and in cells that can differ between members. An alloy is one ordered arrangement. A stack with an electrode of pure Fe, Co or Ni has collinear spin, and any other has no spin, even if it's magnetic. A barrier is the distance from the Fermi level to the film's band edge, extrapolated to its outermost cations along the straight line of the electrostatic potential at its middle's atoms, whose slope is the field. In a polar (001) fluorite that line is fitted with a tail from each face, which falls to 31% a plane, so its field is the one that the middle would have without the faces' distortions. A cubic electrode on a perovskite starts from one registry in both polarities, and otherwise each polarity has its own lowest interfaces. A change in their bonding can outweigh the imperfect screening, and reverse the sign. The barriers' changes on switching also miss our mark. Eight are a mean of 0.7 eV (130%) from measured ones, which is worse than guessing no change. SrRuO₃'s screening length on BaTiO₃ is 2.1 and 3.4 times two measured ones. An electrode twice as thick moved two stacks' changes by 0.05 eV (14 and 10%). Faces of nearly the same energy can have very different barriers, and the search can miss a lower one. Between HfO₂, Hf₀.₅Zr₀.₅O₂ and ZrO₂ on one electrode, beyond the usual shift between those films, 30% of the barriers differed by over 0.25 eV (14% of their mean), and the worst by 2.5 eV, which can reverse the change on switching. So such a difference may come from the face that was found, and not from the film or electrode."], "members": [{"member": "HfO₂", "note": "Its cell has 45 Å², with an electrode strained by up to 1%.", "r²SCAN+rVV10": -0.14, "PBEsol": -0.13, "LDA": -0.13, "RPBE": -0.13, "TASK": -0.14}, {"member": "Hf₀.₅Zr₀.₅O₂", "note": "Its cell has 45 Å², with an electrode strained by up to 2%.", "r²SCAN+rVV10": -0.14, "PBEsol": -0.13, "LDA": -0.12, "RPBE": -0.14, "TASK": -0.14}, {"member": "ZrO₂", "note": "Its cell has 46 Å², with an electrode strained by up to 2%.", "r²SCAN+rVV10": -0.2, "PBEsol": -0.18, "LDA": -0.18, "RPBE": -0.18, "TASK": -0.2}], "agreement": {"margin": 0.05, "all methods": {"on_each_member's_sign": {"agree": 3, "disagree": 0}, "on_each_pair's_order": {"agree": 0, "disagree": 0, "too_close_to_tell": 3}}, "PBEsol against r²SCAN+rVV10": {"on_each_member's_sign": {"agree": 3, "disagree": 0}, "on_each_pair's_order": {"agree": 0, "disagree": 0, "too_close_to_tell": 3}, "mean_difference": 0.0133, "mean_absolute_difference_as_percent_of_the_mean_size": 8.3, "mean_absolute_difference_in_changes_between_members_as_percent_of_their_mean_size": null}, "LDA against r²SCAN+rVV10": {"on_each_member's_sign": {"agree": 3, "disagree": 0}, "on_each_pair's_order": {"agree": 1, "disagree": 0, "too_close_to_tell": 2}, "mean_difference": 0.0167, "mean_absolute_difference_as_percent_of_the_mean_size": 10.4, "mean_absolute_difference_in_changes_between_members_as_percent_of_their_mean_size": null}, "RPBE against r²SCAN+rVV10": {"on_each_member's_sign": {"agree": 3, "disagree": 0}, "on_each_pair's_order": {"agree": 0, "disagree": 0, "too_close_to_tell": 3}, "mean_difference": 0.01, "mean_absolute_difference_as_percent_of_the_mean_size": 6.3, "mean_absolute_difference_in_changes_between_members_as_percent_of_their_mean_size": null}, "TASK against r²SCAN+rVV10": {"on_each_member's_sign": {"agree": 3, "disagree": 0}, "on_each_pair's_order": {"agree": 2, "disagree": 0, "too_close_to_tell": 1}, "mean_difference": 0.0, "mean_absolute_difference_as_percent_of_the_mean_size": 0.0, "mean_absolute_difference_in_changes_between_members_as_percent_of_their_mean_size": null}}}, {"quantity": "the top electrode's effective screening length, in Å", "methods_and_checks": ["Each is a shorted, periodic stack at 0 K, relaxed in r²SCAN+rVV10 in VASP from one domain, with interfaces that the learned potential PET-MAD proposed. The other methods are single points on that structure. The electrodes are strained onto the film, by amounts and in cells that can differ between members. An alloy is one ordered arrangement. A stack with an electrode of pure Fe, Co or Ni has collinear spin, and any other has no spin, even if it's magnetic. A barrier is the distance from the Fermi level to the film's band edge, extrapolated to its outermost cations along the straight line of the electrostatic potential at its middle's atoms, whose slope is the field. In a polar (001) fluorite that line is fitted with a tail from each face, which falls to 31% a plane, so its field is the one that the middle would have without the faces' distortions. The effective screening length is ε₀ times the barrier's change on switching, over the displacement field's. A cubic electrode on a perovskite starts from one registry in both polarities, and otherwise each polarity has its own lowest interfaces. A change in their bonding can outweigh the imperfect screening, and reverse the sign. The barriers' changes on switching also miss our mark. Eight are a mean of 0.7 eV (130%) from measured ones, which is worse than guessing no change. SrRuO₃'s screening length on BaTiO₃ is 2.1 and 3.4 times two measured ones. An electrode twice as thick moved two stacks' changes by 0.05 eV (14 and 10%). Faces of nearly the same energy can have very different barriers, and the search can miss a lower one. Between HfO₂, Hf₀.₅Zr₀.₅O₂ and ZrO₂ on one electrode, beyond the usual shift between those films, 30% of the barriers differed by over 0.25 eV (14% of their mean), and the worst by 2.5 eV, which can reverse the change on switching. So such a difference may come from the face that was found, and not from the film or electrode."], "members": [{"member": "HfO₂", "note": "Its cell has 45 Å², with an electrode strained by up to 1%.", "r²SCAN+rVV10": -0.018}, {"member": "Hf₀.₅Zr₀.₅O₂", "note": "Its cell has 45 Å², with an electrode strained by up to 2%.", "r²SCAN+rVV10": -0.018}, {"member": "ZrO₂", "note": "Its cell has 46 Å², with an electrode strained by up to 2%.", "r²SCAN+rVV10": -0.025}]}, {"quantity": "the field along the polarisation, in MV/cm", "methods_and_checks": ["Each is a shorted, periodic stack at 0 K, relaxed in r²SCAN+rVV10 in VASP from one domain, with interfaces that the learned potential PET-MAD proposed. The other methods are single points on that structure. The electrodes are strained onto the film, by amounts and in cells that can differ between members. An alloy is one ordered arrangement. A stack with an electrode of pure Fe, Co or Ni has collinear spin, and any other has no spin, even if it's magnetic. A barrier is the distance from the Fermi level to the film's band edge, extrapolated to its outermost cations along the straight line of the electrostatic potential at its middle's atoms, whose slope is the field. In a polar (001) fluorite that line is fitted with a tail from each face, which falls to 31% a plane, so its field is the one that the middle would have without the faces' distortions. A cubic electrode on a perovskite starts from one registry in both polarities, and otherwise each polarity has its own lowest interfaces. A change in their bonding can outweigh the imperfect screening, and reverse the sign. The barriers' changes on switching also miss our mark. Eight are a mean of 0.7 eV (130%) from measured ones, which is worse than guessing no change. SrRuO₃'s screening length on BaTiO₃ is 2.1 and 3.4 times two measured ones. An electrode twice as thick moved two stacks' changes by 0.05 eV (14 and 10%). Faces of nearly the same energy can have very different barriers, and the search can miss a lower one. Between HfO₂, Hf₀.₅Zr₀.₅O₂ and ZrO₂ on one electrode, beyond the usual shift between those films, 30% of the barriers differed by over 0.25 eV (14% of their mean), and the worst by 2.5 eV, which can reverse the change on switching. So such a difference may come from the face that was found, and not from the film or electrode."], "members": [{"member": "HfO₂", "note": "Its cell has 45 Å², with an electrode strained by up to 1%.", "r²SCAN+rVV10": 0.94, "PBEsol": 0.87, "LDA": 0.85, "RPBE": 0.92, "TASK": 0.97}, {"member": "Hf₀.₅Zr₀.₅O₂", "note": "Its cell has 45 Å², with an electrode strained by up to 2%.", "r²SCAN+rVV10": 0.96, "PBEsol": 0.87, "LDA": 0.85, "RPBE": 0.93, "TASK": 0.96}, {"member": "ZrO₂", "note": "Its cell has 46 Å², with an electrode strained by up to 2%.", "r²SCAN+rVV10": 1.35, "PBEsol": 1.21, "LDA": 1.19, "RPBE": 1.25, "TASK": 1.38}], "agreement": {"margin": 0.3, "all methods": {"on_each_member's_sign": {"agree": 3, "disagree": 0}, "on_each_pair's_order": {"agree": 2, "disagree": 0, "too_close_to_tell": 1}}, "PBEsol against r²SCAN+rVV10": {"on_each_member's_sign": {"agree": 3, "disagree": 0}, "on_each_pair's_order": {"agree": 2, "disagree": 0, "too_close_to_tell": 1}, "mean_difference": -0.1, "mean_absolute_difference_as_percent_of_the_mean_size": 9.2, "mean_absolute_difference_in_changes_between_members_as_percent_of_their_mean_size": null}, "LDA against r²SCAN+rVV10": {"on_each_member's_sign": {"agree": 3, "disagree": 0}, "on_each_pair's_order": {"agree": 2, "disagree": 0, "too_close_to_tell": 1}, "mean_difference": -0.12, "mean_absolute_difference_as_percent_of_the_mean_size": 11.1, "mean_absolute_difference_in_changes_between_members_as_percent_of_their_mean_size": null}, "RPBE against r²SCAN+rVV10": {"on_each_member's_sign": {"agree": 3, "disagree": 0}, "on_each_pair's_order": {"agree": 2, "disagree": 0, "too_close_to_tell": 1}, "mean_difference": -0.05, "mean_absolute_difference_as_percent_of_the_mean_size": 4.6, "mean_absolute_difference_in_changes_between_members_as_percent_of_their_mean_size": null}, "TASK against r²SCAN+rVV10": {"on_each_member's_sign": {"agree": 3, "disagree": 0}, "on_each_pair's_order": {"agree": 2, "disagree": 0, "too_close_to_tell": 1}, "mean_difference": 0.02, "mean_absolute_difference_as_percent_of_the_mean_size": 1.8, "mean_absolute_difference_in_changes_between_members_as_percent_of_their_mean_size": null}}}]}